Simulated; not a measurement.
{"formula": "U(C2O4)2·2H2O", "space_group": "C2/c", "property": "band gap", "method": {"name": "HSE06, without phonons or spin–orbit coupling", "program": "dft", "known_error": "We have no test on such magnets, and in our tests on four magnetic dioxides of actinides HSE06 missed the measured gap by 0.3 eV on average."}, "notes": ["Spin–orbit coupling, which is left out, splits a partly filled f shell, and may change this gap markedly.", "The remaining notes are on the crystal's structure and ground state.", "A partly filled 5f shell has several states in r²SCAN, and a calculation can end in one that is up to 0.1 eV per atom above the lowest, with another gap and another ranking of the magnetic orders.", "The ground state's moments on uranium are the spins alone, without the orbital moments that spin–orbit coupling brings. The real moments on uranium, and their order, may be quite different, or they may vanish.", "r²SCAN puts the filled 5f levels of uranium too high and the empty ones too low, so the real gap may be much wider than r²SCAN's, as it was by 1.5 to 2 eV in our tests of three dioxides.", "r²SCAN+rVV10 can choose the wrong magnetic order, or give one to a crystal that really has none."], "caution": "The crystal's structure or ground state is in some doubt; see the notes after the results.", "values": {"band_gap_eV": 3.17, "gap_type": "direct", "valence_top_at": "Γ", "conduction_bottom_at": "Γ", "least_direct_gap_eV": 3.17, "band_gap_with_spin_orbit_eV": null}, "structure": {"cell": {"a": 9.986, "b": 8.456, "c": 9.539, "beta": 89.85}, "sites": [["U", "4e", 0, 0.2458, 0.25], ["H", "8f", 0.2117, 0.1332, 0.7699], ["H", "8f", 0.2055, 0.2559, 0.6443], ["C", "8f", 0.0531, 0.4558, 0.5418], ["C", "8f", 0.067, 0.0337, 0.9749], ["O", "8f", 0.0912, 0.325, 0.4952], ["O", "8f", 0.0938, 0.4773, 0.1508], ["O", "8f", 0.1063, 0.0139, 0.3564], ["O", "8f", 0.1252, 0.1278, 0.0545], ["O", "8f", 0.2462, 0.2732, 0.2711]], "relaxed_in": "r²SCAN+rVV10", "starting_structure": "a measured one from the Crystallography Open Database"}, "ground_state": {"method": "r²SCAN+rVV10", "program": "dft", "energy_above_hull_meV_per_atom": 60, "band_gap_eV": 0.92, "band_gap_with_spin_orbit_eV": 0.81, "magnetic_order": "ferromagnetic", "kind_of_order_is_decided_in_this_method": false}, "notes_on_the_results": {"notes": ["Both edges belong to the majority spin.", "HSE06 with spin–orbit coupling isn't set up here for magnets. The change that the coupling makes in r²SCAN+rVV10 would leave a gap of 3.06 eV, but what it does to this partly filled shell there needn't hold in HSE06.", "The remaining notes are on the crystal's structure and ground state.", "The magnetic order is undecided, since the lowest states are too close to rank with confidence.", "The gap depends on the order: in r²SCAN+rVV10 and on the same k-points, another state, with opposed spins and no net moment, has a gap that is 0.13 eV wider."]}, "run_times": {"this_property": ["HSE06 single point with band energies (38 atoms, 30 k-points, bands at 4 k-points, spin-polarised): 21 min on 16 vCPUs (AMD EPYC).", "HSE06 single point with band energies (38 atoms, 30 k-points, bands at 4 k-points, spin-polarised): 8.3 min on 32 vCPUs (AMD EPYC).", "PBEsol+U single point, 2 runs (38 atoms, 8 k-points, spin-polarised): 19 to 56 s each on 4 vCPUs (AMD EPYC).", "PBEsol+U search for the lowest filling of the orbitals (38 atoms, 8 k-points, spin-polarised, light settings): 2.6 min on 4 vCPUs (AMD EPYC).", "Together these used 10 vCPU-hours."]}}